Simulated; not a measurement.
{"formula": "C15H11IO2S", "space_group": "P-1", "property": "band gap", "method": {"name": "HSE06, without phonons or spin–orbit coupling, but for the values that name the coupling", "program": "dft", "known_error": ""}, "notes": ["HSE06's band edges were sought on its k-mesh, at points where the ground state's bands lie at or near their edges, and where its own levels pointed to a narrower gap. So a place that symmetry doesn't fix is usually taken from those bands, and is only rough.", "The change that spin–orbit coupling makes to the gap is from HSE06 made self-consistent with it.", "Coordinates of k are in the reciprocal axes of the conventional cell."], "structure": {"cell": {"a": 7.71, "b": 8.233, "c": 11.096, "alpha": 93.54, "beta": 92.92, "gamma": 110.6}, "sites": [["C", "2i", 0.02, 0.2062, 0.376], ["C", "2i", 0.0078, 0.7743, 0.8392], ["C", "2i", 0.0019, 0.6949, 0.1888], ["C", "2i", 0.0808, 0.294, 0.2743], ["C", "2i", 0.1304, 0.9507, 0.6362], ["C", "2i", 0.1604, 0.931, 0.8522], ["C", "2i", 0.2209, 0.0192, 0.7491], ["C", "2i", 0.2527, 0.0038, 0.9702], ["C", "2i", 0.2673, 0.935, 0.0785], ["C", "2i", 0.3726, 0.0783, 0.1646], ["C", "2i", 0.4255, 0.5892, 0.7283], ["C", "2i", 0.4173, 0.226, 0.0994], ["C", "2i", 0.4295, 0.0977, 0.2878], ["C", "2i", 0.471, 0.7349, 0.6613], ["C", "2i", 0.482, 0.6072, 0.8509], ["H", "2i", 0.0457, 0.2922, 0.0818], ["H", "2i", 0.049, 0.4374, 0.7834], ["H", "2i", 0.047, 0.7906, 0.2672], ["H", "2i", 0.0904, 0.2607, 0.4644], ["H", "2i", 0.1046, 0.282, 0.8686], ["H", "2i", 0.1998, 0.4142, 0.282], ["H", "2i", 0.1802, 0.0187, 0.557], ["H", "2i", 0.3417, 0.1385, 0.7585], ["H", "2i", 0.35, 0.4608, 0.6841], ["H", "2i", 0.3977, -0.013, 0.3413], ["H", "2i", 0.4527, 0.4942, 0.9022], ["O", "2i", 0.3424, 0.6935, 0.1927], ["O", "2i", 0.3431, 0.1813, 0.9824], ["S", "2i", 0.1992, 0.7118, 0.1034], ["I", "2i", 0.3927, 0.6989, 0.4746]], "relaxed_in": "r²SCAN+rVV10", "starting_structure": "a measured one from the Crystallography Open Database"}, "values": {"band_gap_eV": 3.45, "gap_type": "indirect", "valence_top_at": "near k = (0.4, −0.23, 0.17)", "conduction_bottom_at": "zone-boundary point k = (0.5, 0, 0)", "least_direct_gap_eV": 3.49, "least_direct_gap_at": "zone-boundary point k = (0.5, 0, 0)", "band_gap_with_spin_orbit_eV": 3.44, "least_direct_gap_with_spin_orbit_eV": 3.47}, "ground_state": {"method": "r²SCAN+rVV10", "program": "dft", "energy_above_hull_meV_per_atom": 240, "band_gap_eV": 2.8, "band_gap_with_spin_orbit_eV": 2.79, "magnetic_order": "none"}, "notes_on_the_results": {"notes": ["At their nearest, the two edges' k-points lie 0.25 Å⁻¹ apart."]}, "run_times": {"this_property": ["HSE06 single point with band energies, 2 runs (60 atoms): 35 s (18 k-points, bands at 7 k-points) and 42 s (8 k-points, bands at 1 k-point) on 32 vCPUs (Intel Xeon).", "HSE06+SOC single point with band energies (60 atoms, 8 k-points, bands at 1 k-point): 4.2 min on 32 vCPUs (Intel Xeon).", "Together these used 2.9 vCPU-hours."]}}